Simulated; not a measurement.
{"formula": "Ba2In5Ge3", "space_group": "P-4m2", "property": "relaxed structure and formation energy", "method": {"name": "r²SCAN", "program": "dft", "known_error": "On alloys and other crystals with few anions or none in our tests, it missed measured formation enthalpies by 0.05 eV per atom and volumes by 1.5% on average. Its competing phases and elements may have used any of our builds. Put on one zero, their energies agreed within 0.13 meV per atom in nine of ten, but about one magnetic run in fifty ended in another state."}, "notes": ["A learned potential took the relaxation's first steps, and DFT finished it. No distortion of lower symmetry was looked for, except any that an order of spins or orbitals brings, so the crystal may be unstable against one.", "The hull is built from a list of measured and predicted phases of these elements, in the same method. Most of those were relaxed by a learned potential and then loosely by DFT, which in a few left the potential's cell as it was.", "The states at the Fermi level are averaged over about 0.1 eV.", "A label such as In1 counts that element's sites, in the structure's order.", "The formation energy is relative to bcc Ba, tetragonal In and diamond Ge.", "Our list of phases has no other structure of this formula, so none was compared."], "structure": {"cell": {"a": 5.077, "c": 10.798}, "sites": [["Ba", "2g", 0, 0.5, 0.2612], ["In", "1a", 0, 0, 0], ["In", "1b", 0.5, 0.5, 0], ["In", "1c", 0.5, 0.5, 0.5], ["In", "2g", 0, 0.5, 0.8565], ["Ge", "1d", 0, 0, 0.5], ["Ge", "2g", 0, 0.5, 0.6038]], "relaxed_in": "r²SCAN", "before_relaxation": {"source": "a calculated one from the Alexandria database", "space_group": "P-4m2", "cell": {"a": 5.086, "c": 11.084}, "sites": [["Ba", "2g", 0, 0.5, 0.2584], ["In", "1a", 0, 0, 0], ["In", "1b", 0.5, 0.5, 0], ["In", "1c", 0.5, 0.5, 0.5], ["In", "2g", 0, 0.5, 0.856], ["Ge", "1d", 0, 0, 0.5], ["Ge", "2g", 0, 0.5, 0.6058]]}}, "values": {"formation_energy_eV_per_atom": -0.395, "energy_above_hull_meV_per_atom": 67, "cohesive_energy_eV_per_atom": 3.17, "band_gap_eV": 0.0, "states_at_fermi_level_per_eV_per_atom": 0.32, "unenhanced_sommerfeld_coefficient_mJ_per_K2_per_mol_of_atoms": 0.76, "density_g_per_cm3": 6.36, "volume_Å3_per_atom": 27.84, "magnetic_order": "none", "dimensions_of_bonding": 3, "is_polar": false, "nearest_neighbours_Å": {"In–Ge": 2.73, "Ge–Ge": 2.78, "In–In": 2.97, "Ba–In": 3.62}, "neighbours": {"Ba": "10 In (2 at 3.62, 4 at 3.79 and 4 at 3.81 Å) and 7 Ge (2 at 3.62, 1 at 3.70 and 4 at 3.88 Å)", "In1 and In2": "8 In (4 at 2.97 and 4 at 3.59 Å) and 4 Ba at 3.79 Å [distorted cuboctahedron]", "In3": "4 Ge at 2.78 Å and 4 Ba at 3.62 Å [4 more Ge at 3.59 Å]", "In4": "1 Ge at 2.73 Å, 4 In at 2.97 Å and 4 Ba at 3.81 Å", "Ge1": "4 Ge at 2.78 Å, 4 In at 3.59 Å and 4 Ba at 3.62 Å", "Ge2": "3 In (1 at 2.73 and 2 at 2.78 Å), 2 Ge at 2.78 Å and 5 Ba (1 at 3.70 and 4 at 3.88 Å)"}, "lowest_mixture_of_other_formulas": [{"formula": "BaIn4", "space_group": "I4/mmm", "share_of_atoms": 0.625, "formation_energy_eV_per_atom": -0.513, "structure_is_from": "the Materials Project"}, {"formula": "BaGe2", "space_group": "Pnma", "share_of_atoms": 0.225, "formation_energy_eV_per_atom": -0.631, "structure_is_from": "the Materials Project"}, {"formula": "Ge", "share_of_atoms": 0.15}], "energy_above_that_mixture_meV_per_atom": 67}, "notes_on_the_results": {"notes": ["No moments survive from a start with parallel spins."]}, "run_times": {"relaxation_and_ground_state": ["The learned potential PET-MAD, first guess at the structure, which DFT may not use (10 atoms): 9 s on 4 vCPUs (AMD EPYC).", "r²SCAN single point, 4 runs (10 atoms): from 12 s (128 k-points, light settings) to 24 s (294 k-points) on 4 vCPUs (AMD EPYC), summing to 78 s.", "r²SCAN relaxation (10 atoms, 144 k-points, 5 steps): 11 s on 16 vCPUs (AMD EPYC).", "r²SCAN single point with band energies (10 atoms, 192 k-points, bands at 102 k-points): 18 s on 16 vCPUs (AMD EPYC).", "Together these used 14 vCPU-minutes."]}}